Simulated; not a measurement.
{"formula": "Sr2YInS5", "space_group": "Cmc2_1", "property": "electric field gradients and quadrupole couplings", "method": {"name": "r²SCAN", "program": "dft", "known_error": "In our tests on 74 crystals, 83 quadrupole couplings of various elements lay typically 10% from the measured ones, and within 25% four times in five, though small ones can be far off."}, "notes": ["The gradients are for atoms at rest. Vzz is the tensor's principal value of largest size. A coupling is the size of eQVzz/h, for the isotope's tabulated quadrupole moment Q (Stone, IAEA, INDC(NDS)-0833, 2021). A site's number counts its element's sites in the structure's order.", "Spin–orbit coupling is left out, which can move the gradients at and beside In. In our tests it moved some heavy elements' by next to nothing, and Bi's in Bi₂Se₃ by over half.", "The remaining notes are on the crystal's structure and ground state.", "The gap in r²SCAN is typically 20 to 30% too narrow, by our tests."], "caution": "Some of these results are doubtful; see the notes after them.", "values": {"sites": {"Sr1": {"Vzz_1e21_V_per_m2": -4.67, "asymmetry": 0.25, "isotope": "87Sr", "quadrupole_coupling_size_MHz": 34.5, "highest_NQR_line_MHz": 5.71}, "Sr2": {"Vzz_1e21_V_per_m2": 1.71, "asymmetry": 0.65, "isotope": "87Sr", "quadrupole_coupling_size_MHz": 12.6, "highest_NQR_line_MHz": 2.03}, "Y": {"Vzz_1e21_V_per_m2": -2.36, "asymmetry": 0.52}, "In": {"Vzz_1e21_V_per_m2": 15.8, "asymmetry": 0.67, "Vzz_axis": "at 90° to its shortest bond (to S)", "isotope": "115In", "quadrupole_coupling_size_MHz": 296, "highest_NQR_line_MHz": 47.4}, "S1": {"Vzz_1e21_V_per_m2": -8.65, "asymmetry": 0.82, "isotope": "33S", "quadrupole_coupling_size_MHz": 14.5, "highest_NQR_line_MHz": 8.02}, "S2": {"Vzz_1e21_V_per_m2": -1.84, "asymmetry": 0.73, "isotope": "33S", "quadrupole_coupling_size_MHz": 3.09, "highest_NQR_line_MHz": 1.68}, "S3": {"Vzz_1e21_V_per_m2": 2.8, "asymmetry": 0.35, "isotope": "33S", "quadrupole_coupling_size_MHz": 4.7, "highest_NQR_line_MHz": 2.4}, "S4": {"Vzz_1e21_V_per_m2": -2.68, "asymmetry": 0.71, "isotope": "33S", "quadrupole_coupling_size_MHz": 4.5, "highest_NQR_line_MHz": 2.43}, "S5": {"Vzz_1e21_V_per_m2": 10.8, "asymmetry": 0.11, "isotope": "33S", "quadrupole_coupling_size_MHz": 18.1, "highest_NQR_line_MHz": 9.04}}}, "structure": {"cell": {"a": 4.039, "b": 17.176, "c": 12.698}, "sites": [["Sr", "4a", 0, 0.1121, 0], ["Sr", "4a", 0, 0.1388, 0.3823], ["Y", "4a", 0, 0.2134, 0.6734], ["In", "4a", 0, 0.4722, 0.2364], ["S", "4a", 0, 0.052, 0.6291], ["S", "4a", 0, 0.2846, 0.0284], ["S", "4a", 0, 0.3162, 0.3161], ["S", "4a", 0, 0.3691, 0.6879], ["S", "4a", 0, 0.4918, 0.9191]], "relaxed_in": "r²SCAN", "starting_structure": "a calculated one from the Alexandria database"}, "ground_state": {"method": "r²SCAN", "program": "dft", "energy_above_hull_meV_per_atom": 14, "magnetic_order": "none"}, "notes_on_the_results": {"notes": ["By Löwdin's projections, In's p orbital along the axis of Vzz holds 0.49 electrons, and the two across it 0.54 each on average. These counts move charge from anions to cations, so they compare only between sites with like neighbours, and to about 0.03 electron. In our tests an imbalance of under 0.2 electron followed the gradient poorly.", "Where the asymmetry is near 1, Vzz's sign and axis say little."]}, "run_times": {"this_property": ["r²SCAN single point with electric field gradients (18 atoms, 120 k-points): 10 s on 16 vCPUs (AMD EPYC).", "r²SCAN single point (18 atoms, 120 k-points): 17 s on 16 vCPUs (AMD EPYC).", "Together these used 7.2 vCPU-minutes."]}}